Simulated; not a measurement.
{"formula": "Sr4As2O", "space_group": "I4/mmm", "property": "electric field gradients and quadrupole couplings", "method": {"name": "r²SCAN+rVV10", "program": "dft", "known_error": "In our tests on 74 crystals, 83 quadrupole couplings of various elements lay typically 10% from the measured ones, and within 25% four times in five, though small ones can be far off."}, "notes": ["The gradients are for atoms at rest. Vzz is the tensor's principal value of largest size. A coupling is the size of eQVzz/h, for the isotope's tabulated quadrupole moment Q (Stone, IAEA, INDC(NDS)-0833, 2021). A site's number counts its element's sites in the structure's order.", "The remaining notes are on the crystal's structure and ground state.", "The gap in r²SCAN+rVV10 is typically 20 to 30% too narrow, by our tests."], "structure": {"cell": {"a": 4.827, "c": 16.286}, "sites": [["Sr", "4c", 0, 0.5, 0], ["Sr", "4e", 0, 0, 0.1731], ["As", "4e", 0, 0, 0.3639], ["O", "2a", 0, 0, 0]], "relaxed_in": "r²SCAN+rVV10", "starting_structure": "a calculated one from the Materials Project"}, "values": {"sites": {"Sr1": {"Vzz_1e21_V_per_m2": -13.2, "asymmetry": 0.07, "isotope": "87Sr", "quadrupole_coupling_size_MHz": 97.2, "highest_NQR_line_MHz": 16.2}, "Sr2": {"Vzz_1e21_V_per_m2": -3.81, "asymmetry": 0.0, "isotope": "87Sr", "quadrupole_coupling_size_MHz": 28.1, "highest_NQR_line_MHz": 4.68}, "As": {"Vzz_1e21_V_per_m2": -5.15, "asymmetry": 0.0, "Vzz_axis": "along c (towards a neighbouring Sr)", "isotope": "75As", "quadrupole_coupling_size_MHz": 38.7, "highest_NQR_line_MHz": 19.4}, "O": {"Vzz_1e21_V_per_m2": 4.65, "asymmetry": 0.0, "isotope": "17O", "quadrupole_coupling_size_MHz": 2.88, "highest_NQR_line_MHz": 0.864}}}, "ground_state": {"method": "r²SCAN+rVV10", "program": "dft", "energy_above_hull_meV_per_atom": 0, "magnetic_order": "none"}, "notes_on_the_results": {"notes": ["By Löwdin's projections, As's p orbital along the axis of Vzz holds 1.39 electrons, and the two across it 1.35 each on average. These counts move charge from anions to cations, so they compare only between sites with like neighbours, and to about 0.03 electron. So small an imbalance says little about the gradient."]}, "run_times": {"this_property": ["r²SCAN+rVV10 single point with electric field gradients (7 atoms, 243 k-points): 13 s on 4 vCPUs (AMD EPYC).", "r²SCAN+rVV10 single point (7 atoms, 243 k-points): 14 s on 4 vCPUs (AMD EPYC).", "Together these used 1.8 vCPU-minutes."]}}